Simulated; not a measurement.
{"formula": "InGaSe3", "space_group": "P6_1", "property": "band gap under pressure", "method": {"name": "r²SCAN+rVV10, from cells of slightly less and more volume with the shape and atoms relaxed, at 0 K", "program": "dft", "known_error": "In our tests of r²SCAN on nine mostly stiff crystals without moments, the gap's dE/d ln V was on average 1.0 eV from the measured one and its dE/dP 7 meV per GPa, though a soft crystal's error per GPa can be many times that."}, "notes": ["The remaining notes are on the crystal's structure and ground state.", "The gap in r²SCAN+rVV10 is typically 20 to 30% too narrow, by our tests."], "structure": {"cell": {"a": 6.997, "c": 18.781}, "sites": [["In", "6a", 0.0072, 0.3345, 0], ["Ga", "6a", 0.0134, 0.3285, 0.6382], ["Se", "6a", 0.0194, 0.7208, 0.0091], ["Se", "6a", 0.0241, 0.6469, 0.3498], ["Se", "6a", 0.0527, 0.3694, 0.1515]], "relaxed_in": "r²SCAN+rVV10", "starting_structure": "a calculated one from the Materials Project"}, "values": {"gap_slope_with_pressure_meV_per_GPa": 41.6, "gap_slope_with_log_volume_eV": -1.39, "least_direct_gap_slope_with_log_volume_eV": -1.39, "hydrostatic_bulk_modulus_GPa": 33.4}, "ground_state": {"method": "r²SCAN+rVV10", "program": "dft", "energy_above_hull_meV_per_atom": 0, "band_gap_eV": 1.87, "magnetic_order": "none"}, "notes_on_the_results": {"notes": ["With 2% less and more volume (steps of 0.02 in ln V), and the shape and atoms relaxed, the pressure changes by +0.71 and −0.63 GPa, which is a bulk modulus of 33.4 GPa. Each 1% of volume changes a by 0.33% and c by 0.34%.", "The r²SCAN+rVV10 gap changes by +27 meV when squeezed and by −28 meV when stretched, so dE/d ln V is −1.39 eV and dE/dP is 41.6 meV per GPa.", "The gap stays direct, so the least direct gap has nearly the same slope."]}, "run_times": {"this_property": ["r²SCAN+rVV10 relaxation in a fixed cell, 7 runs (30 atoms, 54 k-points): from 43 s (1 step) to 3.6 min (5 steps) on 16 vCPUs (Intel Xeon), summing to 12 min.", "r²SCAN+rVV10 single point with band energies, 3 runs (30 atoms, 32 k-points): from 22 s (bands at 14 k-points) to 66 s (bands at 24 k-points) on 16 vCPUs (Intel Xeon), summing to 2.3 min.", "Together these used 3.8 vCPU-hours."]}}